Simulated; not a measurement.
{"formula": "TaSeS", "space_group": "R3m", "property": "optical response and colour of a metal", "method": {"name": "r²SCAN+rVV10", "program": "dft", "known_error": "In our tests on 21 metals, its reflectance near 633 nm missed the measured one by 4 percentage points in the median, but by 19 to 28 in copper, TiN and AuAl₂, and in an earlier test by 38 in VN."}, "notes": ["The spectrum is that of independent particles, without local fields or spin–orbit coupling. The free electrons' damping isn't calculated, but taken as 0.1 eV. The transitions between bands are smeared by 0.1 eV, and their lifetimes, which would smooth peaks and dips, are left out.", "A reflectance is a flat surface's at normal incidence, and the colour is that of its mirror reflection in daylight. They and ε are means over polarisations. The film is free-standing and has that mean ε, and the sunlight is AM1.5G. The sphere is far smaller than the wavelength, and a value for a range is a mean over photon energy.", "These are the figures of the magnetic order that is given, and can change much with that order. The plasma energy and colour can be far off if the moments are false. Local fields would change ε most for light polarised perpendicular to its layers.", "The lowest plasmon is taken as the first energy at which ε₁ rises through zero with an ε₂ under 2, or under 5 if that zero is sharp. The strongest peak of energy loss can lie far higher.", "The remaining notes are on the crystal's structure and ground state.", "The magnetic orders were compared without spin–orbit coupling, which is strong on Ta, and can change which is lowest."], "caution": "The crystal's structure or ground state is in some doubt; see the notes after the results.", "structure": {"cell": {"a": 3.39, "c": 19.016}, "sites": [["Ta", "3a", 0, 0, 0], ["Se", "3a", 0, 0, 0.2435], ["S", "3a", 0, 0, 0.4126]], "relaxed_in": "r²SCAN+rVV10", "starting_structure": "a calculated one from the Open Quantum Materials Database"}, "values": {"unscreened_plasma_energy_of_free_electrons_eV": 2.24, "least_unscreened_plasma_energy_over_polarisations_eV": 0.47, "polarisation_of_plasmon_and_onset": "across c", "lowest_plasmon_eV": 0.8, "interband_onset_eV": 1.34, "width_of_clear_window_above_plasmon_eV": 0.54, "reflectance_percent": {"450 nm": 31, "550 nm": 29, "633 nm": 28, "650 nm": 28}, "permittivity_at_633_nm": {"ε1": 9.8, "ε2": 3.5}, "interband_ε2": {"0.5 eV": 0.0, "0.75 eV": 1.1, "1 eV": 1.8, "1.25 eV": 1.4, "1.5 eV": 3.7, "2 eV": 3.6, "3 eV": 5.8, "5 eV": 9.7}, "colour_CIELAB": {"L*": 61, "a*": 1, "b*": -3, "C*": 3}, "sunlight_absorbed_by_an_opaque_piece_percent": 70, "daylight_through_a_10_nm_film_percent": 57, "width_of_hyperbolic_range_eV": 0.44, "absorption_of_a_small_sphere_in_water_um2_per_um3": {"400 to 700 nm": 5.5, "700 to 1350 nm": 2.5}, "mean_interband_ε2_from_800_to_2500_nm": 1.6}, "ground_state": {"method": "r²SCAN+rVV10", "program": "dft", "energy_above_hull_meV_per_atom": 7, "magnetic_order": "ferromagnetic", "kind_of_order_is_decided_in_this_method": false}, "notes_on_the_results": {"notes": ["The free electrons' plasma energy is 2.24 eV (2.7 across c and 0.5 along c). The plasmon is given for light polarised across c, where the crystal conducts best. With the transitions between bands, the lowest plasmon lies at 0.80 eV, where that polarisation's ε₁ rises through zero and ε₂, with the free electrons' part, is 1.5. By axis, the lowest plasmons are: 0.80 eV across c and none under 8 eV (a zero at 0.10 eV is too damped) along c.", "Up to 8 eV, the mean ε₂ of the transitions between bands has local peaks of 2.4 at 0.9 eV, 14 at 4.6 eV and 12 at 5.9 eV. For light polarised across c, the ε₂ of the transitions between bands first reaches 1 at 1.34 eV. It stays under 1 from the plasmon up to 1.34 eV, which is a clear window of 0.54 eV.", "At 633 nm, depending on the polarisation, it reflects 31% across c and 23% along c, a contrast of 8 points.", "Between 0.5 and 5 eV, a small sphere of it in water absorbs with its most prominent peak at 0.71 eV, where its cross-section for each volume is 24 μm² per μm³ and ε is −3.2 + 2.0i for the polarisation that absorbs most. By 5 eV that cross-section has risen further, to 38. The sphere's plasmon needs ε₁ near −3.5 and a small ε₂.", "From 0.3 eV, the lowest energy that is looked at, to 0.74 eV the crystal is hyperbolic: ε₁ is negative for one polarisation and positive for another, and in both larger in size than ε₂. The loss matters least at 0.47 eV, where ε is −21 + 6.9i across c and 11 + 0.21i along c. Its upper end is set by the negative ε₁, and just beyond it ε is −1.6 + 1.8i across c.", "The remaining notes are on the crystal's structure and ground state.", "Another structure of this formula, one from our own calculations in space group Pmma, lies 5 meV per atom below the crystal.", "The magnetic order is undecided, since the lowest states are too close to rank with confidence. DFT often gives a metal weak moments that the real one lacks, so this one's may not be real."]}, "run_times": {"this_property": ["r²SCAN+rVV10 single point with independent-particle optics (3 atoms, 4,000 k-points, 42 bands, k·p interpolation between the k-points, spin-polarised): 43 s on 16 vCPUs (AMD EPYC)."]}}